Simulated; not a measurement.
{"formula": "Ba3V2O8", "space_group": "R-3m", "property": "the optical frequencies, with the atoms that move in each", "method": {"name": "lattice dynamics at Γ, starting from the crystal as relaxed in PBE0", "program": "our DFT code", "run_in": "PBE0", "as_run": ["Our DFT code calculated the vibrations at Γ by perturbation theory in PBE0, for the relaxed crystal. The force constants come from a coarser k-mesh than usual, and are corrected by the change that r²SCAN shows between the two."], "in_general": "The harmonic frequencies at the zone centre of the primitive cell are calculated in the ground state's own method and magnetic order, for a metal or an insulator. They leave out the longitudinal shift, anharmonicity and the rest of the zone, so they can't show that a crystal is stable. Against 15 or more crystals' measurements, r²SCAN's and HSE06's highest frequency was typically 2 or 3% off, more if soft. Our DFT code gives the force constants, or VASP the forces on displaced atoms, from which our own scripts take them. The scripts impose the crystal's symmetry and the acoustic sum rule, and find the modes."}, "notes": ["Our DFT code calculated the vibrations at Γ by perturbation theory in PBE0, for the relaxed crystal. The force constants come from a coarser k-mesh than usual, and are corrected by the change that r²SCAN shows between the two."], "structure": {"cell": {"a": 5.801, "c": 21.255}, "sites": [["Ba", "3a", 0, 0, 0], ["Ba", "6c", 0, 0, 0.2052], ["V", "6c", 0, 0, 0.407], ["O", "6c", 0, 0, 0.3279], ["O", "18h", 0.1599, 0.8401, 0.5661]], "relaxed_in": "PBE0", "starting_structure": "a measured one from the Crystallography Open Database"}, "values": {"lowest_optical_vibration_at_Γ_in_cm⁻¹": 38, "highest_vibration_at_Γ_without_the_longitudinal_shift_in_cm⁻¹": 900}, "notes_on_the_results": {"notes": ["Optical vibrations at Γ in cm⁻¹, each with the element that has the largest share of its kinetic energy: 38 (×2, 69% Ba), 79 (100% O), 94 (×2, 50% Ba), 97 (×2, 99% Ba), 105 (95% Ba), 107 (100% O), 124 (×2, 58% O), 133 (100% Ba), 155 (36% Ba), 164 (×2, 79% O), 167 (×2, 99% O), 178 (51% V), 333 (×2, 99% O), 354 (×2, 93% O), 363 (×2, 80% O), 383 (79% O), 389 (×2, 80% O), 427 (91% O), 799 (×2, 63% O), 805 (×2, 63% O), 835 (72% O), 861 (64% O), 889 (99% O), 900 (95% O). In a polar crystal these are the transverse frequencies.", "Each element's frequency in cm⁻¹, if one of its atoms moved in every primitive cell, all in step, with the other atoms held, as a root mean square over sites and directions: Ba 96, V 529 and O 478. The root mean square of all the frequencies at Γ, with the three acoustic ones as zero, is 431 cm⁻¹."]}, "run_times": {"this_calculation": ["Our DFT code, PBE0 DFPT Γ-point phonons with their ground state (13 atoms, 25 k-points): 6.2 min on 16 vCPUs (AMD EPYC).", "Our DFT code, r²SCAN DFPT Γ-point phonons with their ground state, 2 runs (13 atoms): 12 s (4×4×4 k-mesh) and 22 s (25 k-points) on 16 vCPUs.", "Together these used 1.8 vCPU-hours."]}}